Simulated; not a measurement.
{"formula": "Pd3Si", "space_group": "Pnma", "property": "electron–phonon coupling and superconductivity", "method": {"name": "Harmonic phonons and their coupling to the electrons by linear response in r²SCAN, without spin–orbit coupling, and then the isotropic Eliashberg equations, with an assumed μ* of 0.13, the conventional value (arXiv:cond-mat/9604124), which we take at the phonons' root mean square energy", "program": "dft", "known_error": "In our tests on 39 superconductors it gave 0.3 to 5.5 times the measured transition temperature, and typically 1.3 times, on 20 its λ was typically 1.5 times the value inferred from experiment, and a few metals that hardly superconduct, or don't, got transitions of up to 12 K."}, "notes": ["The mesh of phonons stands for a supercell 13 Å wide. The electrons' smearing of 0.4 eV, with which the phonons were calculated, can hide a weak charge-density wave. For the sums over the Fermi surface, the phonons and their coupling were interpolated onto a much denser mesh.", "A transition temperature of zero means that none was found down to 0.1 K."], "caution": "The crystal's structure or ground state is in some doubt; see the notes after the results.", "structure": {"cell": {"a": 5.829, "b": 7.549, "c": 5.276}, "sites": [["Pd", "4c", 0.0055, 0.25, 0.0973], ["Pd", "8d", 0.1777, 0.0525, 0.6759], ["Si", "4c", 0.393, 0.25, 0.9692]], "relaxed_in": "r²SCAN", "starting_structure": "a calculated one from the Materials Project"}, "values": {"electron_phonon_coupling_lambda": 0.17, "lambda_by_the_element_that_moves": {"Pd": 0.14, "Si": 0.02}, "three_lowest_branches_share_of_lambda_percent": 18, "most_strongly_coupled_share_of_the_zone_that_gives_half_of_lambda_percent": 45, "superconducting_temperature_K": 0.0, "superconducting_temperature_at_other_mu_star_K": {"0.10": 0, "0.16": 0}, "superconducting_temperature_anisotropic_K": 0.0, "sommerfeld_coefficient_with_phonon_enhancement_mJ_per_K2_per_mol_of_formula_units": 2.3, "states_of_both_spins_at_fermi_level_per_eV_per_atom": 0.21, "plasma_energy_eV": 2.8, "root_mean_square_fermi_speed_1e6_m_per_s": 0.46, "coupling_weighted_logarithmic_mean_phonon_energy_meV": 14, "coupling_weighted_root_mean_square_phonon_energy_meV": 19, "lambda_times_mean_square_phonon_energy_meV2": 62, "phonon_energy_below_which_half_of_lambda_lies_meV": 13, "highest_phonon_energy_meV": 49}, "ground_state": {"method": "r²SCAN", "program": "dft", "energy_above_hull_meV_per_atom": 0, "magnetic_order": "none"}, "notes_on_the_results": {"notes": ["With an eighth of the points on the mesh for the Fermi surface, λ comes out 6% lower. That is usually mostly the coarser mesh's own error, and no error bar. The full mesh's density of states is within 3% of the converged one. The phonons' own mesh wasn't refined. At q = (0, 0.5, 0), q = (0, 0.5, 0.5), q = (0.5, 0.5, 0) and q = (0.5, 0.5, 0.5) in the reciprocal axes of the cell that is given, where a distortion would double the primitive cell, the phonons are merely interpolated, so an instability there could be missed.", "The remaining notes are on the crystal's structure and ground state.", "Learned potentials relaxed some other structures of this formula and put them higher, and DFT didn't calculate them, so one may still be lower."]}, "run_times": {"this_property": ["r²SCAN single point, 2 runs (16 atoms): 13 s (54 k-points) and 25 s (420 k-points) on 4 vCPUs (Intel Xeon 6975P-C).", "r²SCAN relaxation (16 atoms, 180 k-points, 2 steps): 24 s on 4 vCPUs (Intel Xeon 6975P-C).", "r²SCAN DFPT electron–phonon coupling with its ground state, Boltzmann resistivity and Eliashberg equations (16 atoms, 216 k-points, 8-point q-mesh, 4,096-point fine k- and q-mesh): 6.8 h on 60 vCPUs (Intel Xeon).", "Together these used 405 vCPU-hours."]}}